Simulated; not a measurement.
{"formula": "CsVO2(SeO3)", "space_group": "P2_1", "property": "dielectric response", "method": {"name": "r²SCAN perturbation theory, at 0 K", "program": "dft", "known_error": "In our tests against measurements, in r²SCAN, electronic permittivities under 5, in transition metals' compounds, were typically 10% off (4 crystals), and static ones under 20 were 4% off (85, mostly measured at room temperature)."}, "notes": ["The indices and the reflectance, at normal incidence, hold well below the gap and above the vibrations, and the polarisability is by Clausius and Mossotti's relation. A single permittivity is a mean over directions, and the single index and the reflectance follow from the mean electronic permittivity. The principal indices are listed lowest first, and the birefringence is their spread.", "Tensors have x along a and y in the plane of a and b, and a Born tensor is that of the atom at its site's listed position, with a row for each direction of the field. An element's sites are numbered in the structure's order.", "The listed frequencies are harmonic, at Γ and transverse, with each degenerate set given once. Stability away from Γ wasn't calculated.", "The static permittivity is for a cell that keeps its shape, so it leaves out any part from a piezoelectric strain.", "The remaining notes are on the crystal's structure and ground state.", "In a chromate or an alkali metal's vanadate, the gap in r²SCAN can be too wide, as four were by 15 to 23% in our tests."], "structure": {"cell": {"a": 7.916, "b": 7.909, "c": 9.495, "beta": 92.67}, "sites": [["Cs", "2a", 0.0924, 0, 0.1338], ["Cs", "2a", 0.3779, 0.2345, 0.6089], ["V", "2a", 0.0802, 0.5425, 0.2691], ["V", "2a", 0.4291, 0.6758, 0.7643], ["Se", "2a", 0.1191, 0.7435, 0.5533], ["Se", "2a", 0.3823, 0.4643, 0.0715], ["O", "2a", 0.0043, 0.1035, 0.5428], ["O", "2a", 0.0282, 0.3092, 0.334], ["O", "2a", 0.0668, 0.1341, 0.8275], ["O", "2a", 0.1872, 0.4048, 0.1267], ["O", "2a", 0.2233, 0.5982, 0.6616], ["O", "2a", 0.2422, 0.6715, 0.2896], ["O", "2a", 0.3301, 0.5034, 0.9002], ["O", "2a", 0.4189, 0.8626, 0.6876], ["O", "2a", 0.4224, 0.0715, 0.3083], ["O", "2a", 0.4727, 0.2658, 0.0587]], "relaxed_in": "r²SCAN", "starting_structure": "a calculated one from the Materials Project"}, "values": {"static_permittivity": 7.91, "electronic_permittivity": 3.11, "ionic_permittivity": 4.79, "refractive_index": 1.76, "principal_refractive_indices": [1.743, 1.746, 1.804], "birefringence": 0.061, "reflectance_below_the_gap": 0.076, "electronic_polarisability_Å3_per_formula_unit": 14.6, "static_permittivity_tensor": [[7.32, 0, 0.09], [0, 7.18, 0], [0.09, 0, 9.23]], "electronic_permittivity_tensor": [[3.06, 0, 0.04], [0, 3.04, 0], [0.04, 0, 3.25]], "born_charges_e": [{"site": "Cs1", "mean": 1.36, "tensor": [[1.31, 0.03, 0.2], [0.12, 1.44, 0.03], [0.08, -0.08, 1.32]]}, {"site": "Cs2", "mean": 1.41, "tensor": [[1.45, -0.07, -0.06], [-0.03, 1.5, 0], [0.05, 0.08, 1.29]]}, {"site": "V1", "mean": 3.74, "tensor": [[3.4, 0.31, -0.76], [0.03, 3.56, 0.66], [-0.89, 0.58, 4.26]]}, {"site": "V2", "mean": 3.7, "tensor": [[3.44, 0.46, 1.27], [0.16, 3.8, 0.15], [0.54, -0.75, 3.87]]}, {"site": "Se1", "mean": 2.99, "tensor": [[3.08, -1.18, 0.33], [-0.81, 2.49, 1.32], [1.04, 0.51, 3.38]]}, {"site": "Se2", "mean": 3.03, "tensor": [[3.08, -0.6, -0.68], [-1.07, 2.67, -1.18], [-0.47, -1.21, 3.34]]}, {"site": "O1", "mean": -1.8, "tensor": [[-1.13, 0.28, 0.1], [0.25, -1.55, 1.12], [-0.4, 1.42, -2.7]]}, {"site": "O2", "mean": -1.87, "tensor": [[-1.74, -1.14, 1.09], [-1.27, -2.31, 1.12], [0.75, 0.42, -1.55]]}, {"site": "O3", "mean": -1.29, "tensor": [[-1.49, -0.61, -0.65], [-0.47, -0.91, -0.21], [-0.6, -0.32, -1.48]]}, {"site": "O4", "mean": -1.83, "tensor": [[-2.54, 0.13, 1.12], [0.42, -1.11, -0.36], [1.63, -0.39, -1.83]]}, {"site": "O5", "mean": -1.79, "tensor": [[-2.35, 0.48, -1.46], [0.09, -1.15, 0.29], [-1.28, 0.42, -1.87]]}, {"site": "O6", "mean": -1.32, "tensor": [[-1.74, -0.66, -0.04], [-0.7, -1.22, -0.36], [0.01, -0.3, -0.99]]}, {"site": "O7", "mean": -1.93, "tensor": [[-0.97, -0.35, 0.2], [-0.25, -1.51, 1.63], [-0.01, 1.03, -3.3]]}, {"site": "O8", "mean": -1.36, "tensor": [[-0.86, 0.02, -0.37], [-0.01, -2.08, 0.48], [-0.42, 0.74, -1.13]]}, {"site": "O9", "mean": -1.31, "tensor": [[-1.62, -0.61, 0.35], [-0.83, -1.3, 0.54], [0.38, 0.3, -1.01]]}, {"site": "O10", "mean": -1.75, "tensor": [[-1.31, 1.44, -0.63], [0.96, -2.32, 0.65], [-0.4, 0.69, -1.63]]}], "infrared_active_frequencies_cm-1": [38, 42, 44, 47, 49, 53, 55, 55, 60, 62, 66, 67, 69, 73, 74, 79, 88, 90, 92, 95, 100, 106, 115, 121, 125, 132, 134, 137, 157, 159, 171, 174, 179, 192, 203, 203, 218, 220, 229, 230, 235, 245, 249, 256, 277, 280, 296, 300, 303, 316, 318, 318, 319, 347, 349, 370, 373, 389, 396, 398, 406, 420, 423, 432, 472, 493, 509, 528, 540, 560, 564, 565, 574, 655, 658, 672, 675, 702, 733, 743, 771, 816, 824, 824, 830, 915, 917, 926, 928, 980, 982, 986, 987], "permittivity_that_each_adds": [0.0, 0.0, 0.21, 0.04, 0.12, 0.01, 0.02, 0.14, 0.04, 0.02, 0.28, 0.07, 0.0, 0.09, 0.02, 0.24, 0.32, 0.13, 0.31, 0.0, 0.15, 0.03, 0.0, 0.03, 0.01, 0.0, 0.04, 0.14, 0.03, 0.07, 0.03, 0.02, 0.05, 0.02, 0.1, 0.02, 0.03, 0.0, 0.09, 0.0, 0.0, 0.03, 0.08, 0.0, 0.03, 0.01, 0.05, 0.0, 0.03, 0.0, 0.13, 0.08, 0.01, 0.0, 0.21, 0.13, 0.0, 0.02, 0.02, 0.01, 0.0, 0.0, 0.03, 0.05, 0.04, 0.04, 0.06, 0.02, 0.0, 0.1, 0.07, 0.0, 0.03, 0.01, 0.12, 0.13, 0.1, 0.03, 0.05, 0.0, 0.0, 0.0, 0.0, 0.02, 0.01, 0.03, 0.01, 0.01, 0.02, 0.02, 0.0, 0.01, 0.01], "other_optical_frequencies_cm-1": [], "highest_polar_longitudinal_frequency_cm-1": 995}, "ground_state": {"method": "r²SCAN", "program": "dft", "energy_above_hull_meV_per_atom": 0, "magnetic_order": "none"}, "notes_on_the_results": {"notes": ["Of the 4.79 that the ions add to the mean permittivity, 0.32 comes from the vibration at 88 cm⁻¹ (kinetic energy 52% O, 25% Cs, 12% V and 10% Se). The lowest vibration that adds 0.1 or more is at 44 cm⁻¹ (88% Cs), and adds 0.21. The polar vibrations' mean frequency, weighted by what each adds and taken over inverse squares, is 94 cm⁻¹.", "The lowest optical vibration's kinetic energy is 79% Cs and 11% O, and the highest one's 76% O and 24% V."]}, "run_times": {"this_property": ["r²SCAN DFPT Γ-point phonons, permittivity and Born charges with their ground state (32 atoms, 3×3×3 k-mesh, further k-points of its own for the field's response): 2.5 min on 16 vCPUs (AMD EPYC)."]}}